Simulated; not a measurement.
{"formula": "Na4Al3Si3O12Br", "space_group": "P-43n", "property": "Bader charges", "method": {"name": "r²SCAN, with Bader's analysis of the density", "program": "our DFT code", "known_error": "In our tests on over 100 crystals, our DFT code's and VASP's mean charges of an element differed by 0.01 e in the median, and by about 0.3 e at most, in perchlorates, where our DFT code's match a calculation with all the electrons."}, "notes": ["A Bader charge is not an oxidation state: in a salt it's usually smaller, and in an alloy it also counts how the atoms share the space.", "Our own script averages the atoms' charges, and gives any maximum of the density on a bond between two like atoms of a non-metal or metalloid to those atoms.", "The remaining notes are on the crystal's structure and ground state.", "The gap in r²SCAN is typically 20 to 30% too narrow, by our tests."], "values": {"mean_charges_e": {"Na": 0.89, "Al": 2.58, "Si": 3.34, "O": -1.7, "Br": -0.86}, "mean_basin_volumes_Å3": {"Na": 9.5, "Al": 3.5, "Si": 2.8, "O": 19.8, "Br": 55.3}}, "structure": {"cell": {"a": 8.925}, "sites": [["Na", "8e", 0.1856, 0.1856, 0.1856], ["Al", "6c", 0.25, 0.5, 0], ["Si", "6d", 0.25, 0, 0.5], ["O", "24i", 0.0595, 0.3601, 0.65], ["Br", "2a", 0, 0, 0]], "relaxed_in": "r²SCAN", "starting_structure": "a measured one from the Crystallography Open Database"}, "ground_state": {"method": "r²SCAN", "program": "our DFT code", "energy_above_hull_meV_per_atom": 0, "magnetic_order": "none"}, "run_times": {"this_property": ["Our DFT code, r²SCAN single point with Bader charges (46 atoms, 54 k-points): 24 s on 16 vCPUs (AMD EPYC)."]}}